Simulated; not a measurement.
{"material": "Two layers of CdI₂-type ZnCl₂, antiparallel", "series": ["One layer on CdI₂-type ZnCl₂, antiparallel, on a common lattice: the upper layer changes", "CdI₂-type ZnCl₂ on one layer, antiparallel, on a common lattice: the lower layer changes", "Bilayers of one compound, octahedral (T), in which one layer is the mirror image of the other: the compound changes"], "method": "Plane-wave PAW DFT in VASP, with static nuclei and a dipole correction, for a free-standing stack. It's relaxed in r²SCAN+rVV10 at 480 eV and 12×12 k-points, and again in each of rev-vdW-DF2, optB86b-vdW and LDA, on that method's own lattice. The lattice is the lone layer's. HSE06-D3(BJ) gives single points on the r²SCAN+rVV10 structures, at 350 eV and 9×9 k-points. Levels are generalised Kohn–Sham ones, on the mesh and the lines of symmetry, or for HSE06 on its mesh and at the main method's edges and valleys. Spin–orbit coupling is left out unless it's named, and starts with spin were tried in r²SCAN+rVV10. Each layer's type of structure is assumed, and it may never have been made in that form. The whole upper layer is shifted along the cell's long diagonal, and at each shift only its mean place in the plane is held. Each stacking keeps its symmetry, which in the hollows is threefold. Barriers and stresses are read from a Fourier series through those energies and slopes. Real bilayers switch by moving their walls, so the barrier gives no coercive field. The FFT grids are set by hand, so that compared runs share them, and VASP warns wherever one is under its accurate size.", "definitions": "In the eclipsed stacking the facing anions lie over each other, and the hollow ones are a third and two thirds of the cell's long diagonal from it. A stacking's letters are its planes' sites from the bottom, with capitals for the anions and a space between layers. Two layers are parallel if the sites run the same way from the first plane of each to its second. The binding energy is against the layers alone on the same lattice, per area of one interface, and a spacing is between the facing planes of atoms. The potential's step is the electrostatic potential in the vacuum above less that below, and so is positive where the dipole points up. An electron's vacuum level is that much higher below than above. The polarisation is the dipole per area, which is ε₀ times the step. The moved electrons are those that cross the middle of a gap as the layers are put together.", "known_errors": ["Against measurements, r²SCAN+rVV10's mean absolute error, as a share of their mean, is 16% for the steps of BN's and four dichalcogenides' parallel stacks of 2 to 6 layers (chiefly Wang et al., arXiv:2108.07659, and Cao et al., arXiv:2407.20303; 14 values, mostly too low; 18% in changes between like cases, with 13 of 16 the right way; mark met); 2.8% for a BN bilayer's steps up to 1.7 GPa (arXiv:2609.30491; 5 values, mostly too high; 13% in changes between like cases, with 10 of 10 the right way; mark met); 6% for the splittings at K between the layers of WSe₂ (2 values; 36% in changes between like cases, with 1 of 1 the right way; mark met); 7% for bilayers' shear modes (10 values, mostly too low; 29% in changes between like cases, with 4 of 4 the right way; mark met); 6% for their breathing modes (7 values, mostly too low; 48% in changes between like cases, with 5 of 5 the right way; mark met); 51% for a shear wall's width in WS₂ (Weston et al., arXiv:1911.12664, who don't define it; 1 value, too high; mark missed); 0.3% for hexagonal layers' lattice constants, against their bulk crystals' (11 values, mostly too high; 2.2% in changes between like cases, with 53 of 53 the right way; mark met); 1.6% for the distances between layers' middles, against their bulk crystals' (13 values, mostly too high; 3.4% in changes between like cases, with 67 of 67 the right way; mark met). The marks are our own, and were set beforehand.", "Barriers and binding energies weren't checked against measurements. In an early sample of these bilayers, the bridge's energy differs from the RPA's by 6% (40 cases, and 30% at worst) in r²SCAN+rVV10, and by 77% (40 cases, mostly above, and 124% at worst) in HSE06-D3(BJ). Neither the RPA nor HSE06-D3(BJ) has its own spacings, on which that energy depends steeply.", "The LDA has no long-range dispersion. Its binding energies in an early sample of bilayers differ from r²SCAN+rVV10's by 34% (144 cases, mostly below, and 50% at worst).", "In an early sample, Quantum ESPRESSO differs from VASP by 7% (47 cases, mostly below, and at worst −9.9 against +1.9 mV) in the step, and 11% (56 cases, mostly below, and 18% at worst) in the bridge's energy. Each such percentage is the sum of the differences' sizes over the sum of the values'. A later case can differ by more than the sample's worst.", "A Janus layer's own step differs between the codes through Quantum ESPRESSO's potentials, which were made for PBE. In one MoSSe layer its step is 11% under VASP's with PseudoDojo's and 5% over with SG15's, while harder potentials move VASP's by under 2%.", "Band edges and gaps weren't checked against measurements. These methods' gaps, HSE06's included, are usually under a free layer's quasiparticle gap."], "doubts": ["Some of these results are doubtful; see the notes after them."], "layers_from_the_bottom": [{"layer": "CdI₂-type ZnCl₂", "structure": "octahedral (T)", "r²SCAN+rVV10": {"own_lattice_constant_A": 3.526, "strain_percent": 0.0, "size_of_its_own_step_V": 0.0}}], "symmetry": "The two hollow stackings are each other's mirror images, with the same energy and opposite dipoles. So only the first is listed, and the bridge and the eclipsed stacking have no vertical dipole.", "lattice_constant_A": {"r²SCAN+rVV10": 3.526, "rev-vdW-DF2": 3.549, "optB86b-vdW": 3.54, "LDA": 3.465}, "binding_energy_in_the_lower_hollow_meV_per_A2": {"r²SCAN+rVV10": 12.74, "LDA": 6.95}, "stackings": {"first hollow": {"sites": "AbC AcB", "spacing_A": {"r²SCAN+rVV10": 3.094, "rev-vdW-DF2": 3.09, "optB86b-vdW": 3.083, "LDA": 2.993}, "potential's_step_mV": {"r²SCAN+rVV10": -2.5, "rev-vdW-DF2": 1.9, "optB86b-vdW": 1.6, "LDA": 1.5, "HSE06-D3(BJ)": -2.6}, "upward_force_left_on_the_upper_layer_eV_per_A_per_cell": {"HSE06-D3(BJ)": -0.014}, "electrons_moved_up_1e12_per_cm2": {"r²SCAN+rVV10": [-0.02]}, "rise_of_the_mean_potential_at_the_atoms_between_the_layers_mV": {"r²SCAN+rVV10": -1.8, "rev-vdW-DF2": 1.9, "rev-vdW-DF2 with spin–orbit coupling": 1.9, "optB86b-vdW": 1.6, "LDA": 2.2, "HSE06": -2.3}, "shear_mode_of_rigid_layers_per_cm": {"r²SCAN+rVV10": 17.5, "rev-vdW-DF2": 16.6, "optB86b-vdW": 17.1, "LDA": 16.7}, "breathing_mode_of_rigid_layers_per_cm": {"r²SCAN+rVV10": 36.9, "rev-vdW-DF2": 35.6, "optB86b-vdW": 36.7, "LDA": 35.2}, "gap_eV": {"r²SCAN+rVV10": 5.202, "rev-vdW-DF2": 4.264, "rev-vdW-DF2 with spin–orbit coupling": 4.238, "optB86b-vdW": 4.341, "LDA": 4.45, "HSE06": 6.032}, "valence_and_conduction_edges_against_the_vacuum_above_eV": {"r²SCAN+rVV10": [-8.145, -2.943], "rev-vdW-DF2": [-7.944, -3.68], "rev-vdW-DF2 with spin–orbit coupling": [-7.917, -3.679], "optB86b-vdW": [-7.895, -3.555], "LDA": [-7.782, -3.332], "HSE06": [-8.752, -2.72]}, "their_places": {"r²SCAN+rVV10": ["0.19 of the way from Γ to M, with 48% and 52% on the layers from the bottom", "Γ, with 51% and 49% on the layers from the bottom"], "rev-vdW-DF2 with spin–orbit coupling": ["Γ, with 53% and 47% on the layers from the bottom", "Γ, with 50% and 50% on the layers from the bottom"], "HSE06": ["0.22 of the way from Γ to M, with 48% and 52% on the layers from the bottom", "Γ, with 50% and 50% on the layers from the bottom"]}}, "bridge": {"sites": "midway between the hollows", "energy_over_the_first_hollow_meV_per_cell": {"r²SCAN+rVV10": 9.95, "LDA": 8.45, "HSE06-D3(BJ)": 9.9}, "spacing_A": {"r²SCAN+rVV10": 3.183, "LDA": 3.079}, "upward_force_left_on_the_upper_layer_eV_per_A_per_cell": {"HSE06-D3(BJ)": -0.014}}, "eclipsed": {"sites": "AbC CbA", "energy_over_the_first_hollow_meV_per_cell": {"r²SCAN+rVV10": 47.87, "rev-vdW-DF2": 45.85, "optB86b-vdW": 50.06, "LDA": 35.24, "HSE06-D3(BJ)": 50.81}, "spacing_A": {"r²SCAN+rVV10": 3.65, "rev-vdW-DF2": 3.592, "optB86b-vdW": 3.576, "LDA": 3.57}, "upward_force_left_on_the_upper_layer_eV_per_A_per_cell": {"HSE06-D3(BJ)": -0.028}}}, "sliding_between_the_hollows": {"change_in_the_step_from_the_first_to_the_second_mV": {"r²SCAN+rVV10": 5.0, "rev-vdW-DF2": -3.9, "optB86b-vdW": -3.2, "LDA": -3.1, "HSE06-D3(BJ)": 5.2}, "half_the_change_in_polarisation_pC_per_m": {"r²SCAN+rVV10": 0.022, "rev-vdW-DF2": 0.017, "optB86b-vdW": 0.014, "LDA": 0.014, "HSE06-D3(BJ)": 0.023}, "methods_agree_on_that_change's_sign": "no", "barrier_from_the_lower_hollow_meV_per_cell": {"r²SCAN+rVV10": 9.96, "LDA": 8.45}, "barrier_from_the_lower_hollow_meV_per_A2": {"r²SCAN+rVV10": 0.924, "LDA": 0.812}, "largest_shear_stress_out_of_the_lower_hollow_MPa": {"r²SCAN+rVV10": 231.0, "rev-vdW-DF2": 213.0, "optB86b-vdW": 226.0, "LDA": 206.0}}, "lone_wall_between_opposite_domains": {"model": "These are worked out from each method's sliding curve and the layer's stiffness, by the continuum Frenkel–Kontorova model of two flat sheets that share the strain, and not from a cell with a wall in it. A shear wall runs along the slip, and a tensile one across it. The width is the slip over its steepest gradient.", "layer's_C11_and_C12_N_per_m": {"r²SCAN+rVV10": [47.6, 17.4], "rev-vdW-DF2": [43.3, 16.5], "optB86b-vdW": [44.8, 16.6], "LDA": [50.1, 17.7]}, "shear_wall's_energy_eV_per_nm": {"r²SCAN+rVV10": 0.401, "rev-vdW-DF2": 0.366, "optB86b-vdW": 0.385, "LDA": 0.383}, "shear_wall's_width_nm": {"r²SCAN+rVV10": 3.25, "rev-vdW-DF2": 3.17, "optB86b-vdW": 3.15, "LDA": 3.53}, "tensile_wall's_energy_eV_per_nm": {"r²SCAN+rVV10": 0.712, "rev-vdW-DF2": 0.658, "optB86b-vdW": 0.687, "LDA": 0.674}, "tensile_wall's_width_nm": {"r²SCAN+rVV10": 5.77, "rev-vdW-DF2": 5.7, "optB86b-vdW": 5.61, "LDA": 6.21}}, "r²SCAN+rVV10_along_the_long_diagonal": {"shift_from_the_eclipsed_stacking_A": [0.0, 1.018, 2.036, 2.545, 3.054], "energy_meV_per_cell": [47.87, 29.91, 0.0, 5.61, 9.95], "spacing_A": [3.65, 3.426, 3.094, 3.155, 3.183], "potential's_step_mV": [0.0, -0.7, -2.5, -1.8, 0.0]}, "r²SCAN+rVV10_structure_in_the_first_hollow": {"cell_A": [[3.054, -1.7632, 0.0], [3.054, 1.7632, 0.0], [0.0, 0.0, 23.0]], "fractional_positions": {"Cl": "0.0000 0.0000 0.3137; 0.6667 0.6667 0.4327; 0.0000 0.0000 0.5673; 0.3333 0.3333 0.6863", "Zn": "0.3333 0.3333 0.3733; 0.6667 0.6667 0.6267"}}, "notes_on_the_results": {"doubts": ["In r²SCAN+rVV10 a smooth curve misses the calculated energies or slopes by over 5% of the barrier, so what is read from that curve is rough. r²SCAN+rVV10's curve is instead drawn through its energies alone, since its forces can ripple across the FFT grid."]}, "run_times": ["r²SCAN+rVV10 relaxation in VASP, 7 runs (3 to 6 atoms): 72 to 568 s each on 8 vCPUs (AMD EPYC, Intel Xeon).", "r²SCAN+rVV10 relaxation in VASP, 4 runs (6 atoms): 422 to 1,007 s each on 16 vCPUs (AMD EPYC, Intel Xeon).", "r²SCAN+rVV10 single point and bands in VASP (6 atoms): 259 s on 16 vCPUs (Intel Xeon).", "r²SCAN+rVV10 single points in VASP (6 atoms): 1,505 s on 8 vCPUs (AMD EPYC).", "rev-vdW-DF2 relaxation in VASP, 9 runs (3 to 6 atoms): 51 to 799 s each on 8 vCPUs (AMD EPYC, Intel Xeon).", "rev-vdW-DF2 single point and bands in VASP (6 atoms): 126 s on 16 vCPUs (Intel Xeon).", "rev-vdW-DF2 single point and bands with spin–orbit coupling in VASP (6 atoms): 387 s on 32 vCPUs (AMD EPYC).", "rev-vdW-DF2 single points in VASP (6 atoms): 492 s on 8 vCPUs (AMD EPYC).", "optB86b-vdW relaxation in VASP, 9 runs (3 to 6 atoms): 47 to 540 s each on 8 vCPUs (AMD EPYC, Intel Xeon).", "optB86b-vdW single point and bands in VASP (6 atoms): 92 s on 16 vCPUs (AMD EPYC).", "optB86b-vdW single points in VASP (6 atoms): 570 s on 8 vCPUs (AMD EPYC).", "LDA relaxation in VASP, 9 runs (3 to 6 atoms): 27 to 439 s each on 8 vCPUs (AMD EPYC, Intel Xeon).", "LDA single point and bands in VASP (6 atoms): 74 s on 16 vCPUs (AMD EPYC).", "LDA single points in VASP (6 atoms): 323 s on 8 vCPUs (AMD EPYC).", "HSE06-D3(BJ) single point in VASP, 3 runs (6 atoms): 732 to 1,250 s each on 32 vCPUs (AMD EPYC).", "r²SCAN+rVV10 single points with spin in VASP (6 atoms): 1,002 s on 8 vCPUs (AMD EPYC).", "r²SCAN+rVV10 single points of the layers, together and alone, in VASP (6 atoms): 411 s on 8 vCPUs (AMD EPYC)."]}